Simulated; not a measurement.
{"formula": "Cs2USb2S6", "space_group": "C2/m", "property": "electric field gradients and quadrupole couplings", "method": {"name": "r²SCAN+rVV10", "program": "dft", "known_error": "In our tests on 74 crystals, 83 quadrupole couplings of various elements lay typically 10% from the measured ones, and within 25% four times in five, though small ones can be far off."}, "notes": ["The gradients are for atoms at rest. Vzz is the tensor's principal value of largest size. A coupling is the size of eQVzz/h, for the isotope's tabulated quadrupole moment Q (Stone, IAEA, INDC(NDS)-0833, 2021). A site's number counts its element's sites in the structure's order. The gradients are calculated with harder PAW data than usual, which can change the gradients at elements other than U by about a tenth.", "Spin–orbit coupling is left out, which can move the gradients at and beside U and Sb. In our tests it moved some heavy elements' by next to nothing, and Bi's in Bi₂Se₃ by over half.", "The remaining notes are on the crystal's structure and ground state.", "Without spin–orbit coupling, a narrow gap in r²SCAN+rVV10 of a compound of Sb, Te, Hg or Tl can be too wide as well as too narrow.", "With spin–orbit coupling a gap in r²SCAN+rVV10 is usually too narrow, so it needn't be nearer the real one than the gap without."], "caution": "Some of these results are doubtful; see the notes after them.", "structure": {"cell": {"a": 15.414, "b": 7.14, "c": 7.533, "beta": 117.29}, "sites": [["Cs", "4i", 0.2424, 0, 0.7738], ["U", "2a", 0, 0, 0], ["Sb", "4i", 0.4558, 0, 0.6317], ["S", "4i", 0.1658, 0, 0.2611], ["S", "8j", 0.065, 0.2541, 0.8323]], "relaxed_in": "r²SCAN+rVV10", "starting_structure": "a calculated one from the Alexandria database"}, "values": {"sites": {"Cs": {"Vzz_1e21_V_per_m2": -2.84, "asymmetry": 0.44, "isotope": "133Cs", "quadrupole_coupling_size_MHz": 0.235, "highest_NQR_line_MHz": 0.049}, "U": {"Vzz_1e21_V_per_m2": -1.75, "asymmetry": 0.91, "Vzz_axis": "at 54° to its shortest bond (to S)"}, "Sb": {"Vzz_1e21_V_per_m2": -32.4, "asymmetry": 0.5, "isotope": "121Sb", "quadrupole_coupling_size_MHz": 426, "highest_NQR_line_MHz": 122}, "S1": {"Vzz_1e21_V_per_m2": 0.58, "asymmetry": 0.84, "isotope": "33S", "quadrupole_coupling_size_MHz": 0.975, "highest_NQR_line_MHz": 0.541}, "S2": {"Vzz_1e21_V_per_m2": 12.7, "asymmetry": 0.18, "isotope": "33S", "quadrupole_coupling_size_MHz": 21.2, "highest_NQR_line_MHz": 10.7}}}, "ground_state": {"method": "r²SCAN+rVV10", "program": "dft", "energy_above_hull_meV_per_atom": 138, "magnetic_order": "none"}, "notes_on_the_results": {"notes": ["Where the asymmetry is near 1, Vzz's sign and axis say little."]}, "run_times": {"this_property": ["r²SCAN+rVV10 single point with electric field gradients (11 atoms, 120 k-points, 800 eV cutoff): 80 s on 16 vCPUs (Intel Xeon)."]}}